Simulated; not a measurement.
{"formula": "Ir2GeSb", "space_group": "Pmc2_1", "property": "optical response and colour of a metal", "method": {"name": "r²SCAN", "program": "dft", "known_error": "In our tests on 21 metals, its reflectance near 633 nm missed the measured one by 4 percentage points in the median, but by 19 to 28 in copper, TiN and AuAl₂, and in an earlier test by 38 in VN."}, "notes": ["The spectrum is that of independent particles, without local fields or spin–orbit coupling. The free electrons' damping isn't calculated, but taken as 0.1 eV. The transitions between bands are smeared by 0.1 eV, and their lifetimes, which would smooth peaks and dips, are left out.", "A reflectance is a flat surface's at normal incidence, and the colour is that of its mirror reflection in daylight. They and ε are means over polarisations. The film is free-standing and has that mean ε, and the sunlight is AM1.5G. The sphere is far smaller than the wavelength, and a value for a range is a mean over photon energy.", "The lowest plasmon is taken as the first energy at which ε₁ rises through zero with an ε₂ under 2, or under 5 if that zero is sharp. The strongest peak of energy loss can lie far higher. Over 8 eV ε₁ often grazes zero, so the plasmon can be many eV wide, and another zero could have counted. Its energy hasn't been tested against measurement."], "values": {"unscreened_plasma_energy_of_free_electrons_eV": 3.62, "least_unscreened_plasma_energy_over_polarisations_eV": 2.62, "polarisation_of_plasmon_and_onset": "along a", "lowest_plasmon_eV": 21.59, "interband_onset_eV": null, "reflectance_percent": {"450 nm": 48, "550 nm": 50, "633 nm": 48, "650 nm": 48}, "permittivity_at_633_nm": {"ε1": 16, "ε2": 18}, "interband_ε2": {"0.5 eV": 6.5, "0.75 eV": 8.4, "1 eV": 8.4, "1.25 eV": 11, "1.5 eV": 15, "2 eV": 18, "3 eV": 14, "5 eV": 13}, "colour_CIELAB": {"L*": 76, "a*": -1, "b*": 1, "C*": 2}, "sunlight_absorbed_by_an_opaque_piece_percent": 53, "daylight_through_a_10_nm_film_percent": 22, "width_of_hyperbolic_range_eV": 0.03, "absorption_of_a_small_sphere_in_water_um2_per_um3": {"400 to 700 nm": 9.5, "700 to 1350 nm": 3.1}, "mean_interband_ε2_from_800_to_2500_nm": 9.9}, "structure": {"cell": {"a": 3.791, "b": 6.469, "c": 5.685}, "sites": [["Ir", "2a", 0, 0.0718, 0], ["Ir", "2b", 0.5, 0.469, 0.0233], ["Ge", "2a", 0, 0.3539, 0.7243], ["Sb", "2b", 0.5, 0.1612, 0.329]], "relaxed_in": "r²SCAN", "starting_structure": "a calculated one from the Open Quantum Materials Database"}, "ground_state": {"method": "r²SCAN", "program": "dft", "energy_above_hull_meV_per_atom": 42, "magnetic_order": "none"}, "notes_on_the_results": {"notes": ["The free electrons' plasma energy is 3.62 eV (4.9 along a, 2.9 along b and 2.6 along c). The plasmon is given for light polarised along a, where the crystal conducts best. That polarisation's ε₁ first rises through zero at 0.89 eV, but with an ε₂ of 12 that is too damped to count as a plasmon. The lowest zero that is sharp, or has little loss, is the plasmon at 21.59 eV.", "Up to 8 eV, the mean ε₂ of the transitions between bands has a local peak of 20 at 2.2 eV. For light polarised along a, the ε₂ of the transitions between bands is already over 1 at 0.3 eV, the lowest energy that is looked at, so no onset is given. A clear window, in which it stays under 1 just above the plasmon, is looked for only where the plasmon lies under 5 eV.", "At 633 nm, depending on the polarisation, it reflects 51% along a, 50% along b and 44% along c, a contrast of 7 points.", "The absorption of a small sphere of it in water has no strong, clear peak between 0.5 and 5 eV, but rises to 34 μm² per μm³ by 5 eV. The sphere's plasmon needs ε₁ near −3.5 and a small ε₂.", "From 0.50 eV to 0.89 eV, ε₁ is negative for one polarisation and positive for another, and that is the widest of several such stretches. But to count as hyperbolic it has to be larger in size than ε₂ in both, and no such range is 0.05 eV wide. Within that stretch it comes nearest at 0.74 eV, where ε is −15 + 13i along a, 8.0 + 16i along b and 7.5 + 6.8i along c."]}, "run_times": {"this_property": ["r²SCAN single point with independent-particle optics (8 atoms, 432 k-points, 216-point k-mesh for the optics, 126 bands, k·p interpolation between the k-points): 2.0 min on 4 vCPUs (AMD EPYC)."]}}